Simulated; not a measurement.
{"formula": "Na2LiBiCl6", "space_group": "R3", "property": "relaxed structure and formation energy", "method": {"name": "r²SCAN+rVV10", "program": "dft"}, "notes": ["A learned potential took the relaxation's first steps, and DFT finished it. No distortion of lower symmetry was looked for, except any that an order of spins or orbitals brings, so the crystal may be unstable against one.", "The values with spin–orbit coupling rest on a further run, with no atom moved. All the others leave it out. In our tests on four compounds of Pb, formation energies lay 0.12 eV per atom below measured enthalpies on average without the coupling, and 0.03 below with it.", "The hull is built from a list of measured and predicted phases of these elements, in the same method. Most of those were relaxed by a learned potential and then loosely by DFT, which in a few left the potential's cell as it was.", "Without spin–orbit coupling, which lowers free atoms of Tl, Pb, Bi and Po, the cohesive energy is too high.", "A label such as Na1 counts that element's sites, in the structure's order.", "The formation energy is relative to bcc Na, bcc Li, rhombohedral Bi and Cl₂ molecules.", "Without spin–orbit coupling, the gap in r²SCAN+rVV10 of a compound of Pb, Bi or Po can be far wider than the real one, as it is in PbTe and Bi₂Te₃.", "With spin–orbit coupling a gap in r²SCAN+rVV10 is usually too narrow, so it needn't be nearer the real one than the gap without."], "values": {"formation_energy_eV_per_atom": -1.763, "energy_above_hull_meV_per_atom": 14, "cohesive_energy_eV_per_atom": 3.19, "band_gap_eV": 4.49, "gap_is_direct": false, "least_direct_gap_eV": 4.53, "density_g_per_cm3": 3.21, "volume_Å3_per_atom": 24.55, "magnetic_order": "none", "formation_energy_with_spin_orbit_eV_per_atom": -1.718, "band_gap_with_spin_orbit_eV": 3.24, "least_direct_gap_with_spin_orbit_eV": 3.41, "dimensions_of_bonding": 3, "is_polar": true, "nearest_neighbours_Å": {"Li–Cl": 2.52, "Bi–Cl": 2.69, "Na–Cl": 2.71}, "neighbours": {"Na1": "6 Cl (3 at 2.74 and 3 at 2.82 Å) [NaCl₆ octahedron, angles 78 to 103°]", "Na2": "6 Cl (3 at 2.71 and 3 at 2.86 Å) [NaCl₆ octahedron, angles 81 to 106°]", "Li": "6 Cl (3 at 2.52 and 3 at 2.72 Å) [LiCl₆ octahedron, angles 81 to 100°]", "Bi": "6 Cl (3 at 2.69 and 3 at 2.75 Å) [BiCl₆ octahedron, angles 85 to 96°]", "Cl1": "1 Li at 2.52 Å, 2 Na at 2.74 and 2.86 Å and 1 Bi at 2.75 Å", "Cl2": "1 Bi at 2.69 Å, 2 Na at 2.71 and 2.82 Å and 1 Li at 2.72 Å"}, "shortest_distances_of_other_pairs_Å": {"Na–Bi": 3.63, "Na–Li": 3.74}, "lowest_mixture_of_other_formulas": [{"formula": "NaBiCl4", "space_group": "P-1", "share_of_atoms": 0.6, "formation_energy_eV_per_atom": -1.537, "structure_is_from": "our own calculations"}, {"formula": "LiCl", "space_group": "Fm-3m", "share_of_atoms": 0.2, "formation_energy_eV_per_atom": -2.126, "structure_is_from": "the Materials Project"}, {"formula": "NaCl", "space_group": "Fm-3m", "share_of_atoms": 0.2, "formation_energy_eV_per_atom": -2.147, "structure_is_from": "the Materials Project"}], "energy_above_that_mixture_meV_per_atom": 14}, "structure": {"cell": {"a": 6.827, "c": 18.246}, "sites": [["Na", "3a", 0, 0, 0], ["Na", "3a", 0, 0, 0.498], ["Li", "3a", 0, 0, 0.2048], ["Bi", "3a", 0, 0, 0.6971], ["Cl", "9b", 0.0331, 0.691, 0.2692], ["Cl", "9b", 0.0438, 0.3576, 0.7734]], "relaxed_in": "r²SCAN+rVV10", "before_relaxation": {"source": "a calculated one from the Alexandria database", "space_group": "R3", "cell": {"a": 6.972, "c": 18.683}, "sites": [["Na", "3a", 0, 0, 0], ["Na", "3a", 0, 0, 0.496], ["Li", "3a", 0, 0, 0.2117], ["Bi", "3a", 0, 0, 0.6969], ["Cl", "9b", 0.0384, 0.6937, 0.2698], ["Cl", "9b", 0.0458, 0.352, 0.7724]]}}, "notes_on_the_results": {"notes": ["Through its 6 Cl, Na1 shares a face with 1 Li, edges with 3 Bi, and corners with 6 Na (Na–Cl–Na 126 to 127°) and 3 Li. Through its 6 Cl, Na2 shares a face with 1 Bi, edges with 3 Li, and corners with 6 Na (Na–Cl–Na 126 to 127°) and 3 Bi. Through its 6 Cl, Li shares a face with 1 Na, edges with 3 Na, and corners with 3 Na and 6 Bi. Through its 6 Cl, Bi shares a face with 1 Na, edges with 3 Na, and corners with 3 Na and 6 Li.", "Another structure of this formula, one from the Materials Project in space group Fm-3m, lies 158 meV per atom above the crystal.", "No moments survive from a start with parallel spins.", "The band gap is indirect, from the zone-boundary point k = (0, 0.5, 1) to the zone-boundary point k = (0, 0, 1.5). The least direct gap lies at a point near k = (0, 0, 1.17). Here k is in the reciprocal axes of the conventional cell."], "on_the_method": {"known_error": "On compounds with a large volume per atom in our tests, it missed measured formation enthalpies by 0.06 eV per atom and volumes by 1.7% on average. Its competing phases and elements may have used any of our builds. Put on one zero, their energies agreed within 0.13 meV per atom in nine of ten, but about one magnetic run in fifty ended in another state."}}, "run_times": {"relaxation_and_ground_state": ["The learned potential PET-MAD, first guess at the structure, which DFT may not use (10 atoms): 15 s on 4 vCPUs (Intel Xeon).", "r²SCAN+rVV10 single point, 3 runs (10 atoms): from 7 s (3×3×3 k-mesh) to 30 s (196 k-points) on 4 vCPUs (Intel Xeon), summing to 54 s.", "r²SCAN+rVV10 relaxation (10 atoms, 50 k-points, 5 steps): 6 s on 16 vCPUs (Intel Xeon).", "r²SCAN+rVV10 single point with band energies, 2 runs (10 atoms, 50 k-points): 12 s (bands at 41 k-points) and 24 s (bands at 18 k-points) on 4 vCPUs (Intel Xeon).", "r²SCAN+rVV10+SOC single point with band energies, 2 runs (10 atoms, 3×3×3 k-mesh): 7 s (with a search for the band edges over many further k-points) and 10 s (bands at 10 k-points) on 16 vCPUs (Intel Xeon).", "Together these used 13 vCPU-minutes."]}}